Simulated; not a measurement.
{"formula": "CsAc2AgS4", "space_group": "Cmcm", "property": "relaxed structure and formation energy", "method": {"name": "r²SCAN+rVV10", "program": "dft", "known_error": "On compounds with a large volume per atom in our tests, it missed measured formation enthalpies by 0.06 eV per atom and volumes by 1.7% on average."}, "notes": ["A learned potential took the relaxation's first steps, and DFT finished it. No distortion of lower symmetry was looked for, except any that an order of spins or orbitals brings, so the crystal may be unstable against one.", "The values with spin–orbit coupling rest on a further run, with no atom moved. All the others leave it out.", "The hull is built from a list of measured and predicted phases of these elements, in the same method. Most of those were relaxed by a learned potential and then loosely by DFT, which in a few left the potential's cell as it was.", "In our tests the cohesive energies of 22 transition metals missed by 0.4 eV per atom on average, and a compound carries its elements' errors in proportion.", "A label such as S1 counts that element's sites, in the structure's order.", "The formation energy is relative to bcc Cs, fcc Ag, fcc Ac and orthorhombic S₈.", "Our list of phases has no other structure of this formula, so none was compared.", "Actinium has no stable isotope, so this crystal is radioactive.", "r²SCAN+rVV10 puts Cu's and Ag's filled d levels too high, so such a compound's gap is typically 0.6 to 1.1 eV too narrow, and can close."], "values": {"formation_energy_eV_per_atom": -1.935, "energy_above_hull_meV_per_atom": 4, "cohesive_energy_eV_per_atom": 4.93, "band_gap_eV": 2.01, "gap_is_direct": false, "least_direct_gap_eV": 2.03, "density_g_per_cm3": 5.66, "volume_Å3_per_atom": 30.17, "magnetic_order": "none", "formation_energy_with_spin_orbit_eV_per_atom": -1.931, "band_gap_with_spin_orbit_eV": 2.02, "least_direct_gap_with_spin_orbit_eV": 2.03, "dimensions_of_bonding": 3, "is_polar": false, "nearest_neighbours_Å": {"Ag–S": 2.57, "Ac–S": 2.95, "Cs–S": 3.46}, "neighbours": {"Cs": "8 S (2 at 3.46, 4 at 3.61 and 2 at 4.07 Å) and 3 Ag (2 at 3.99 and 1 at 4.05 Å) [1 more S at 4.71 Å]", "Ag": "4 S (2 at 2.57 and 2 at 2.58 Å) and 4 Ac at 3.59 Å [AgS₄ tetrahedron, angles 107 to 116°]", "Ac": "6 S at 2.95 to 3.08 Å and 2 Ag at 3.59 Å [AcS₆ octahedron, angles 82 to 95°]", "S1": "4 Ac at 3.08 Å and 2 Cs at 4.07 Å", "S2": "2 Ag at 2.58 Å (116° apart), 2 Ac at 2.95 Å and 2 Cs at 3.46 Å", "S3": "1 Ag at 2.57 Å, 3 Ac (2 at 2.96 and 1 at 2.97 Å) and 2 Cs at 3.61 Å"}, "lowest_mixture_of_other_formulas": [{"formula": "AcAgS2", "space_group": "P2_1/c", "share_of_atoms": 0.5, "formation_energy_eV_per_atom": -1.686, "structure_is_from": "Alexandria"}, {"formula": "CsAcS2", "space_group": "P6_3/mmc", "share_of_atoms": 0.5, "formation_energy_eV_per_atom": -2.192, "structure_is_by_analogy": true}], "energy_above_that_mixture_meV_per_atom": 4}, "structure": {"cell": {"a": 4.377, "b": 14.776, "c": 14.928}, "sites": [["Cs", "4c", 0, 0.11, 0.25], ["Ag", "4c", 0, 0.8361, 0.25], ["Ac", "8f", 0, 0.3673, 0.062], ["S", "4a", 0, 0, 0], ["S", "4c", 0, 0.4287, 0.25], ["S", "8f", 0, 0.2602, 0.6067]], "relaxed_in": "r²SCAN+rVV10", "before_relaxation": {"source": "a calculated one from the Alexandria database", "space_group": "Cmcm", "cell": {"a": 4.408, "b": 14.927, "c": 15.049}, "sites": [["Cs", "4c", 0, 0.1093, 0.25], ["Ag", "4c", 0, 0.8354, 0.25], ["Ac", "8f", 0, 0.3674, 0.062], ["S", "4a", 0, 0, 0], ["S", "4c", 0, 0.4272, 0.25], ["S", "8f", 0, 0.2583, 0.6047]]}}, "notes_on_the_results": {"notes": ["Through its 4 S, Ag shares edges with 4 Ac, and corners with 2 Ag (Ag–S–Ag 116°) and 2 Ac. Through its 6 S, Ac shares edges with 2 Ag and 5 Ac, and corners with 1 Ag and 3 Ac (Ac–S–Ac 144 to 180°). That count leaves out Cs.", "The relaxed crystal is itself among the listed phases, one from Alexandria.", "No moments survive from a start with parallel spins.", "The band gap is indirect, from a point near k = (0, 1, 0.39) to the zone-boundary point k = (0, 1, 0). At their nearest, the two edges' k-points lie 0.16 Å⁻¹ apart. The least direct gap lies at the zone-boundary point k = (0, 1, 0). Here k is in the reciprocal axes of the conventional cell."]}, "run_times": {"relaxation_and_ground_state": ["The learned potential PET-MAD, first guess at the structure, which DFT may not use (16 atoms): 7 s on 4 vCPUs (AMD EPYC).", "r²SCAN+rVV10 single point, 2 runs (16 atoms): 48 s (12 k-points) and 2.0 min (24 k-points, spin-polarised) on 4 vCPUs (Intel Xeon).", "r²SCAN+rVV10 single point (16 atoms, 80 k-points): 10 s on 16 vCPUs (AMD EPYC).", "r²SCAN+rVV10 relaxation (16 atoms, 24 k-points, 7 steps): 99 s on 16 vCPUs (Intel Xeon).", "r²SCAN+rVV10 single point with band energies, 2 runs (16 atoms, 24 k-points): 10 s (bands at 19 k-points) and 27 s (bands at 60 k-points) on 16 vCPUs.", "r²SCAN+rVV10 single point with band energies (16 atoms, 24 k-points, bands at 9 k-points): 65 s on 4 vCPUs (Intel Xeon).", "r²SCAN+rVV10+SOC single point with band energies (16 atoms, 12 k-points, bands at 10 k-points): 1.7 min on 16 vCPUs (Intel Xeon).", "Together these used 81 vCPU-minutes."]}}